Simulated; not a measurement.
{"formula": "Rh3Sn2S2", "space_group": "R-3m", "property": "electron–phonon coupling and superconductivity", "method": {"name": "An attempt at harmonic phonons and their coupling to the electrons by linear response in r²SCAN, without spin–orbit coupling", "program": "dft", "known_error": "In our tests, several metals that have been made had an imaginary phonon in PBEsol, and of the 48 that didn't, three had one in r²SCAN."}, "notes": ["The run wasn't on the structure given, but on the one to which it relaxes again in r²SCAN without moments."], "caution": "The crystal's structure or ground state is in some doubt; see the notes after the results.", "values": {"electron_phonon_coupling_lambda": null, "superconducting_temperature_K": null}, "structure": {"cell": {"a": 5.692, "c": 13.306}, "sites": [["Rh", "9d", 0.5, 0, 0.5], ["Sn", "3a", 0, 0, 0], ["Sn", "3b", 0, 0, 0.5], ["S", "6c", 0, 0, 0.2877]], "relaxed_in": "r²SCAN", "starting_structure": "a calculated one from the Materials Project"}, "ground_state": {"method": "r²SCAN", "program": "dft", "energy_above_hull_meV_per_atom": 15, "magnetic_order": "ferromagnetic", "kind_of_order_is_decided_in_this_method": false}, "notes_on_the_results": {"notes": ["No value is given. The ground state has moments, which a run in PBEsol didn't keep, and this calculation is of the crystal without them.", "In r²SCAN it has an imaginary harmonic phonon, of 4.4i meV at q = (0, 0, 1.5) in the reciprocal axes of the cell that is given. The crystal may distort, or be held by its atoms' own motion, or the functional may be wrong. A mode this small can also come from too few k-points. In that phonon, Rh has 100% of the atoms' mean square displacement. That displacement is 100% in the plane of a and b. Of the mean square motion between Rh and its nearest neighbours (S), nearly all is across the bonds.", "The remaining notes are on the crystal's structure and ground state.", "The magnetic order is undecided, since the lowest states are too close to rank with confidence. DFT often gives a metal weak moments that the real one lacks, so this one's may not be real."]}, "run_times": {"this_property": ["r²SCAN single point, 2 runs (7 atoms): 3 s (4×4×4 k-mesh) and 7 s (9×9×9 k-mesh) on 4 vCPUs (AMD EPYC).", "r²SCAN relaxation (7 atoms, 7×7×7 k-mesh, 4 steps): 8 s on 4 vCPUs (AMD EPYC).", "r²SCAN DFPT electron–phonon coupling with its ground state, Boltzmann resistivity and Eliashberg equations, stopped early after an imaginary phonon (7 atoms, 6×6×6 k-mesh, 2×2×2 q-mesh): 1.8 min on 16 vCPUs (AMD EPYC).", "Together these used 30 vCPU-minutes."]}}